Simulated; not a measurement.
{"material": "amorphous Hf₅₃La₁₉Y₁₉Si₉ oxide", "family": "amorphous high-κ oxides", "design": {"base": "Hf", "second": "La", "second_percent": 19, "third": "Si", "third_percent": 9, "fourth": "Y", "fourth_percent": 19, "nitrogen": 0}, "nominal_atomic_percent": {"Hf": 18.86, "La": 6.76, "O": 64.41, "Si": 3.2, "Y": 6.76}, "method": "The learned potential PET-MAD-S 1.6 cooled 6 melts of about 101 atoms (starting temperature 4000 to 4500 K) at 89 to 99 K/ps, with its pressure corrected to DFT's, to 45% of their starting temperature, and then to 300 K in a few ps. r²SCAN+rVV10 then relaxed each glass's atoms and volume at 0 K. Springs kept the hot anions from pairing. So fast a quench leaves more disorder than a real glass has, and the composition may really crystallise or unmix. VASP then calculated the cells in r²SCAN+rVV10 at one k-point, without spin. A learned potential proposes how the ions follow a strain or a field, and directions in which it slides are pinned. That can leave one cell's modulus a fifth too high. The moduli are Voigt's averages, an upper bound. Neighbours are counted within 1.32 times the cation's usual distance to its three nearest anions, and their means are over the cations. The mean bond length averages each kind of bond's median. The formation energy is from the elements' crystals and molecules, with no correction. The electrons' responses are plain r²SCAN's. The spectrum is of independent electrons on a finer mesh, with the empty bands raised by HSE06's shift. Tauc's line is fitted where α is 30,000 to 200,000 per cm, and no gap is given where it ends well below the cells' lowest transitions. The index is at 633 nm, from ε∞ in a finite field, with that spectrum's dispersion.", "check_against_measurements": {"summary": "Against measurements on dense films and bulk glasses of oxides and oxynitrides, this method's mean error, and its root-mean-square error in a change, were: density 1% low and 5% (45 cases); Young's modulus 18% low and 21% (29 cases); index 1% high and 3% (34 cases); dielectric constant κ 3% low and 37% (76 cases); Tauc gap 13% low and 23% (31 cases, and 1 with no value). Over amorphous materials of all sorts, they were 1% high and 2% for 50 bond lengths, and 1% high and 13% for 53 coordination numbers. No formation energy or thermal conductivity was compared.", "properties": {"density": {"bar": "met", "least_change_taken_as_resolved": "12%"}, "Young's modulus": {"bar": "missed, with an error in a change of 21% (23% among films), against a bar of 11% and 64% for predicting no change", "least_change_taken_as_resolved": "26%"}, "refractive index": {"bar": "missed, with an error in a change of 4.1% among films, against a bar of 3.5% and 19% for predicting no change", "least_change_taken_as_resolved": "7%"}, "dielectric constant κ": {"bar": "missed, with an error in a change of 37% (45% among films), against a bar of 15% and 90% for predicting no change", "least_change_taken_as_resolved": "57%"}, "Tauc gap": {"bar": "missed, with an error in a change of 23%, against a bar of 9% and 39% for predicting no change", "least_change_taken_as_resolved": "26%"}, "mean bond length": {"bar": "missed, with an error in a change of 2.7% among films, against a bar of 2% and 22% for predicting no change", "least_change_taken_as_resolved": "4%"}, "mean coordination number": {"bar": "missed, with an error in a change of 13% (15% among films), against a bar of 10% and 69% for predicting no change", "least_change_taken_as_resolved": "17%"}}}, "density_g_per_cm3": {"mean": 7.453, "standard_error": 0.031, "cells": 6}, "youngs_modulus_gpa": {"mean": 119.29, "standard_error": 2.359, "cells": 5}, "refractive_index": {"mean": 2.022, "standard_error": 0.005, "cells": 4}, "static_dielectric_constant": {"mean": 19.762, "standard_error": 0.534, "cells": 4}, "tauc_gap_ev": {"mean": 5.527, "standard_error": 0.043, "cells": 4}, "mean_coordination": {"mean": 6.312, "standard_error": 0.05, "cells": 6}, "mean_bond_length_angstrom": {"mean": 2.213, "standard_error": 0.008, "cells": 6}, "formation_energy_ev_per_atom": {"mean": -3.716, "standard_error": 0.007, "cells": 6}, "neighbours": {"Hf": {"O": {"number": 6.149, "median_distance_angstrom": 2.1}}, "La": {"O": {"number": 7.439, "median_distance_angstrom": 2.527}}, "O": {"Hf": {"number": 1.802, "median_distance_angstrom": 2.1}, "La": {"number": 0.784, "median_distance_angstrom": 2.527}, "Si": {"number": 0.195, "median_distance_angstrom": 1.631}, "Y": {"number": 0.707, "median_distance_angstrom": 2.313}}, "Si": {"O": {"number": 4.0, "median_distance_angstrom": 1.631}}, "Y": {"O": {"number": 6.707, "median_distance_angstrom": 2.313}}}, "spectrum": {"note": "Near and below the gap it includes the defect states that so fast a quench leaves.", "photon_energy_ev": [4.5, 5.0, 5.5, 6.0, 6.5, 7.0, 7.5, 8.0, 8.5], "epsilon_2": [0.0, 0.0, 0.036, 0.321, 1.169, 2.562, 3.714, 4.432, 4.772]}, "notes_on_the_results": {"remarks": ["Cell 1 gave no elastic constants. They came out unstable, which this method's noise can cause.", "HSE06's highest filled and lowest empty levels at Γ, which may be a defect's, lie 5.49, 5.53, 5.23, 5.32 eV apart in the cells. It puts the six levels on each side of the gap 1.14 eV further apart, on average, than r²SCAN does.", "Tauc's line is fitted to the cells' mean r²SCAN spectrum of independent electrons, raised by that much, where α is 30,000 to 200,000 cm⁻¹. α first reaches 10,000 cm⁻¹ at 5.65 eV and 100,000 cm⁻¹ at 6.35 eV.", "The cells' own indices are 2.024, 2.035, 2.020, 2.008, and those cells' mean density is 7.485 g/cm³."]}, "run_times": ["melt and quench on the learned potential PET-MAD-S 1.6 (with VASP's single points, to correct its pressure), 6 runs (99 to 101 atoms): 6,618 to 9,684 s each on 4 vCPUs (AMD EPYC).", "r²SCAN+rVV10 relaxation in VASP, 6 runs (99 to 101 atoms): 591 to 2,462 s each on 16 vCPUs (AMD EPYC).", "r²SCAN response to a field in VASP, 4 runs (99 to 101 atoms): 1,670 to 2,593 s each on 16 vCPUs (AMD EPYC, Intel Xeon).", "r²SCAN+rVV10 force constants in VASP, 4 runs (99 to 101 atoms): 773 to 1,478 s each on 16 vCPUs (AMD EPYC, Intel Xeon).", "r²SCAN+rVV10 elastic constants in VASP, with no result: 1,871 s on 16 vCPUs (Intel Xeon).", "HSE06 levels in VASP, 4 runs (99 to 101 atoms): 230 to 566 s each on 16 vCPUs (AMD EPYC, Intel Xeon).", "r²SCAN optical spectrum in VASP, 4 runs (99 to 101 atoms): 809 to 1,295 s each on 16 vCPUs (AMD EPYC).", "r²SCAN+rVV10 elastic constants in VASP, 5 runs (99 to 101 atoms): 1,242 to 2,901 s each on 16 vCPUs (AMD EPYC, Intel Xeon)."]}